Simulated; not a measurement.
{"subject": "Diffusion of one Ru adatom on two layers of pseudomorphic Ru on Rh(111)", "series": ["Adatoms on two layers of pseudomorphic Ru on Rh(111), in which the adatom changes", "Ru adatoms on Rh(111), with a pseudomorphic cap beneath them, in which the cap changes"], "substrate": "The cell has Rh₄₈Ru₃₂ and one adatom, in 10.69 × 10.69 Å at 60°, and is 24.1 Å high. It was cut from the fcc crystal (a = 3.780 Å in PBEsol), with close-packed rows along x, and its lowest 32 atoms are held. The added element's arrangement is a chosen model, begun on the sites that continue the metal's own stacking, and wasn't compared with others, such as mixed, clustered or misfitted ones. The clean slab was relaxed in each semilocal method, also from one random shake, which found nothing lower by over 0.02 eV. No other reconstruction was tried, whatever the real face does.", "method": {"PBEsol": "Plane-wave PAW in the DFT code, with a cutoff of 420 eV (the middle of a smooth one), 3 × 3 k-points centred on Γ, Gaussian smearing of 0.15 eV extrapolated to zero, and a dipole correction. Sites and saddles were run without spin, unless a test of each found a lower magnetic state. Each site and saddle is converged to 0.03 eV/Å on DFT's own forces, and each saddle's DFT curvature along its path is negative or nearly zero, unless a doubt says otherwise. Forces had an SCF tolerance of 1e-6 eV an atom, which is looser than the default. Each energy had the default, and the program's search for lower electronic states. In a magnetic slab that search keeps the order of the slab's moments.", "r²SCAN+rVV10": "Converged in the same way at its own lattice constant (+0.2%), with a cutoff of 450 eV. Its points began at PBEsol's, and it had no search of its own for other sites or paths.", "RPBE": "Converged in the same way at its own lattice constant (+1.9%), with a cutoff of 420 eV. Its points began at PBEsol's, and it had no search of its own for other sites or paths.", "search": "The learned potential PET-MAD-S v1.6.0, corrected to this case's 12 PBEsol points, proposed the structures. From 6 unlike places it found 2 sites and traced 2 paths between sites, and 1 exchange with one surface atom, of which DFT followed the lowest if it came within about 0.6 eV of the hops. Every energy here is DFT's, but which sites a saddle joins, and the stability of each point in other directions, rest on that corrected potential. An exchange that DFT didn't follow can still end far below the adatom's lowest site.", "left_out": "The energies have no zero-point or thermal part, and no spin–orbit coupling. The cell is neutral, and the surface has no defects but those named."}, "known_errors": ["No measurement on a strained, capped, alloyed or partly covered metal was compared. Against 87 measured barriers on flat faces, mostly of metals, r²SCAN+rVV10's median error is 26% (0.08 eV), more often too high than too low, which misses our mark of 20%. Between cases that share an adatom or a substrate and differ by over 0.1 eV, it has the right order in 169 of 186 pairs, with a mean error of 47% of the mean difference. The measurements have errors too, and those of different laboratories sometimes differ severalfold. On the 67 that all three have, the median errors are 25% in r²SCAN+rVV10, 26% in PBEsol and 19% in RPBE.", "Against 26 measured adsorption energies of metal atoms, nearly all on metals, r²SCAN+rVV10's median error is 26% (0.53 eV; always guessing the measured median gives 15%), and it binds too strongly in 21. That misses our mark of 10%.", "A harder search from other starts, begun on another potential, was made for 24 random cases of this sort. It changed none of 31 barriers by over 0.03 eV, and 2 more had a value in only one of the searches. Rearranged structures are only met by chance, and it met one over 0.1 eV below the usual search's lowest in 1 of those cases. In one its lowest site was 1.6 eV (20%) higher.", "In 15 random cases on flat metals, two more layers with a finer k-mesh and more vacuum changed barriers by a mean of 0.01 eV (2% of their mean size) and at most 0.03 eV, and adsorption energies by a mean of 0.04 eV (1% or less of their mean size) and at most 0.14 eV. In 1 case the larger cell gave no barrier. In one more the two cells' lowest sites were unlike structures, 2.8 eV apart.", "In 11 random cases on flat metals, a wider cell changed barriers by a mean of 0.01 eV (3% of their mean size) and at most 0.07 eV, and adsorption energies by a mean of 0.04 eV (1% of their mean size) and at most 0.11 eV. In one more the two cells' lowest sites were unlike structures, 1.1 eV apart."], "meanings": "An adsorption energy is from the clean slab and the free atom, and is negative where the atom binds. A barrier for hopping is the highest saddle on the lowest route that was found from the adatom's lowest site to a copy of it, less that site's energy. A structure counts as rearranged, and not as a site, if an atom of the slab has left its place, or if the adatom lies over 2 Å below where it would touch the slab from above (by covalent radii).", "doubts": ["Some of these results are doubtful; see the notes after them."], "energies_eV": {"barrier for hopping, in the easiest direction": {"PBEsol": 0.598, "r²SCAN+rVV10": 0.522, "RPBE": 0.561}, "adsorption energy": {"PBEsol": -6.196, "r²SCAN+rVV10": -5.178, "RPBE": -4.757}}, "agreement_between_methods": ["The barrier for hopping spans 0.076 eV among these 3 methods, or 14% of their mean size.", "The adsorption energy spans 1.439 eV among these 3 methods, or 27% of their mean size.", "They agree on the sign of each energy that more than one of them gives."], "rates_per_second": {"about": "At 25, 100, 250 and 400 °C, for crossing one copy of that saddle from the site that its barrier counts from, by transition-state theory with no tunnelling or recrossing. Every method takes PBEsol's prefactors, which treat the adatom alone, on a held slab, as a quantum harmonic oscillator. The prefactors haven't been checked against measurements, and an error of 0.1 eV in a barrier changes a rate 49-fold at 25 °C and 5.6-fold at 400 °C.", "hopping, in the easiest direction": {"prefactor": "3.4e12, 3.4e12, 3.4e12, 3.4e12 (from vibrations of 3.4, 3.4 and 6.6 THz at the site, and 3.6 and 6.4 THz across the saddle)", "PBEsol": "2.7e2, 2.9e4, 5.9e6, 1.1e8", "r²SCAN+rVV10": "5.1e3, 3.0e5, 3.2e7, 4.2e8", "RPBE": "1.1e3, 9.0e4, 1.3e7, 2.1e8", "fastest_over_slowest": "19, 11, 5.4, 3.7"}}, "routes_in_PBEsol": {"barrier for hopping, in the easiest direction": "Routes of this height span the whole plane. On the corrected potential one of them has 2 moves, of 1.5 and 1.5 Å, and advances by (-1.3, 2.3) Å."}, "sites_and_saddles_in_PBEsol": {"lowest site": {"place": "an hcp hollow (above an atom of the second layer)", "nearest_neighbours_A": "3 Ru at 2.37", "height_over_the_clean_slab's_outermost_atom_A": 1.72, "most_displaced_atom_of_the_slab": "Ru, by 0.14 Å", "adatom's_Bader_charge_e": -0.06, "adatom's_Hirshfeld_moment_muB": 0.0, "change_in_the_work_function_eV": -0.42, "atoms_around_the_adatom_A": "Ru 0.00 0.00 0.00; Ru 1.45 0.84 -1.67; Ru -1.45 0.84 -1.67; Ru 0.00 -1.68 -1.67; Ru -2.69 -1.55 -1.72; Ru 0.00 3.11 -1.72; Ru 2.69 -1.55 -1.72; Ru 0.00 0.00 -3.80"}, "saddle of the hop": {"energy_over_the_lowest_site_eV": 0.598, "place": "0.4 Å from a bridge", "nearest_neighbours_A": "2 Ru at 2.31, 1 Ru at 2.62", "height_over_the_clean_slab's_outermost_atom_A": 1.8, "most_displaced_atom_of_the_slab": "Ru, by 0.17 Å", "adatom's_Bader_charge_e": -0.05, "adatom's_Hirshfeld_moment_muB": 0.0, "change_in_the_work_function_eV": -0.4, "adatom's_rough_share_of_the_motion_along_the_path": 0.87, "atoms_around_the_adatom_A": "Ru 0.00 0.00 0.00; Ru 1.02 -1.13 -1.74; Ru -0.46 1.45 -1.74; Ru -1.73 -1.00 -1.70; Ru 2.31 1.33 -1.77; Ru -3.07 1.35 -1.79; Ru -0.37 -3.33 -1.79; Ru 0.97 0.56 -3.87; Ru 3.65 -0.99 -1.81; Ru 0.96 3.65 -1.81"}, "other site 1": {"energy_over_the_lowest_site_eV": 0.516, "place": "an fcc hollow (above no atom of the second layer)", "nearest_neighbours_A": "3 Ru at 2.36", "height_over_the_clean_slab's_outermost_atom_A": 1.75, "most_displaced_atom_of_the_slab": "Ru, by 0.18 Å", "adatom's_Bader_charge_e": -0.05, "adatom's_Hirshfeld_moment_muB": 0.0, "change_in_the_work_function_eV": -0.35, "atoms_around_the_adatom_A": "Ru 0.00 0.00 0.00; Ru 1.46 -0.84 -1.65; Ru 0.00 1.68 -1.65; Ru -1.46 -0.84 -1.65; Ru 2.69 1.55 -1.74; Ru 0.00 -3.11 -1.74; Ru -2.69 1.55 -1.74; Ru 0.00 -1.53 -3.80; Ru -1.33 0.77 -3.80; Ru 1.33 0.77 -3.80"}}, "clean_surface": {"work_function_eV": {"PBEsol": 5.03, "r²SCAN+rVV10": 5.01, "RPBE": 4.71}, "top_layer's_d_band_centre_from_the_Fermi_level_eV": {"PBEsol": {"Ru": -1.55}}, "largest_Hirshfeld_moment_of_an_atom_muB": {"PBEsol": 0.0, "r²SCAN+rVV10": 0.52, "RPBE": 0.0}}, "free_atom": {"moment_muB": {"PBEsol": 4.0, "r²SCAN+rVV10": 4.0, "RPBE": 4.0}}, "notes_on_the_results": {"doubts": ["The clean slab is magnetic in r²SCAN+rVV10 (up to 0.52 μB on an atom), but not in PBEsol and RPBE. That magnetism may be an error of the functional, which its values then carry."]}, "run_times": ["r²SCAN+rVV10 relaxation of a bulk metal in the DFT code (1 atoms): 9 s on 8 vCPUs (AMD EPYC).", "r²SCAN+rVV10 relaxation of a clean slab (80 atoms): 1,575 s on 16 vCPUs (AMD EPYC).", "PBEsol relaxation of a bulk metal in the DFT code (1 atoms): 8 s on 8 vCPUs (AMD EPYC).", "PBEsol relaxation of a clean slab, 2 runs (80 atoms): 64 to 502 s each on 16 vCPUs (AMD EPYC).", "search for sites and paths on the learned potential PET-MAD-S v1.6.0 (81 atoms): 143 s on 8 vCPUs (AMD EPYC).", "PBEsol single points that steer the search in the DFT code, 2 runs (81 atoms): 191 to 398 s each on 16 vCPUs (AMD EPYC, Intel Xeon).", "search for sites and paths on the learned potential PET-MAD-S v1.6.0, corrected to the DFT points so far, 2 runs (81 atoms): 175 to 208 s each on 8 vCPUs (AMD EPYC).", "PBEsol points that settle a minimum, and its search for lower states, in the DFT code, 2 runs (81 atoms): 408 to 744 s each on 16 vCPUs (AMD EPYC, AMD EPYC 9755).", "PBEsol points that settle a saddle, and its search for lower states, in the DFT code (81 atoms): 420 s on 16 vCPUs (AMD EPYC).", "PBEsol single point of a clean slab, with the search for lower states, in the DFT code (80 atoms): 457 s on 16 vCPUs (AMD EPYC).", "PBEsol states of a free atom in the DFT code (1 atoms): 14 s on 8 vCPUs (AMD EPYC).", "PBEsol single points for the adatom's vibrations in the DFT code, 2 runs (81 atoms): 247 to 357 s each on 16 vCPUs (Intel Xeon, Intel Xeon 6975P-C).", "r²SCAN+rVV10 single point of a clean slab, with the search for lower states, in the DFT code (80 atoms): 581 s on 16 vCPUs (Intel Xeon).", "r²SCAN+rVV10 states of a free atom in the DFT code (1 atoms): 40 s on 8 vCPUs (AMD EPYC).", "r²SCAN+rVV10 points that settle a minimum, and its search for lower states, in the DFT code (81 atoms): 1,776 s on 16 vCPUs (Intel Xeon).", "r²SCAN+rVV10 points that settle a saddle, and its search for lower states, in the DFT code (81 atoms): 2,668 s on 16 vCPUs (AMD EPYC 9755).", "RPBE relaxation of a bulk metal in the DFT code (1 atoms): 8 s on 8 vCPUs (AMD EPYC).", "RPBE relaxation of a clean slab, 2 runs (80 atoms): 124 to 549 s each on 16 vCPUs (AMD EPYC, Intel Xeon).", "RPBE single point of a clean slab, with the search for lower states, in the DFT code (80 atoms): 344 s on 16 vCPUs (AMD EPYC).", "RPBE states of a free atom in the DFT code (1 atoms): 16 s on 8 vCPUs (AMD EPYC).", "RPBE points that settle a minimum, and its search for lower states, in the DFT code (81 atoms): 674 s on 16 vCPUs (AMD EPYC).", "RPBE points that settle a saddle, and its search for lower states, in the DFT code (81 atoms): 1,071 s on 16 vCPUs (Intel Xeon)."]}